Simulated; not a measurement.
{"formula": "MgCdSe2", "space_group": "P-4m2", "property": "point defect", "of": {"defect": "Cd on Se's site"}, "method": {"name": "HSE06 supercell at one k-point, with the atoms held where r²SCAN+rVV10 left them after a search in PBEsol, and corrected for its size", "program": "VASP 6.6.1, with our DFT code for the band gap and the permittivities, and pydefect 0.10.1 for the correction", "known_error": "This sort of defect wasn't checked systematically, but donors' levels deeper than 0.1 eV were 0.3 eV from measured ones on average, and anion vacancies' 0.5 eV."}, "notes": ["Charges from +2 to −4 were calculated, in a supercell of 48 atoms whose images lie 11.3 Å apart. There, at one k-point, VASP relaxed 18 defect structures with PBEsol, and then, with r²SCAN+rVV10, the best at each charge that the defect held. A relaxation stops, often at its first step in the second functional, once it is predicted to gain under 4 meV more in the first or 8 meV in the second, and that gain is counted. One that runs out of steps may have up to 50 meV left. The size correction (after Kumagai and Oba) uses a static permittivity of 7.9 to 8.1 by axis.", "The remaining notes are on the crystal's structure and ground state.", "The gap in r²SCAN+rVV10 is typically 20 to 30% too narrow, by our tests."], "caution": "Some of these results are doubtful; see the notes after them.", "values": {"host_band_gap_eV": 2.49, "stable_charges": [2, 1, 0], "further_charges_may_be_stable": true, "transition_levels": [{"charges": "+2/+1", "above_valence_band_eV": 1.76, "below_conduction_band_eV": 0.73}, {"charges": "+1/0", "above_valence_band_eV": 2.04, "below_conduction_band_eV": 0.46}]}, "structure": {"cell": {"a": 4.259, "c": 5.991}, "sites": [["Mg", "1a", 0, 0, 0], ["Cd", "1c", 0.5, 0.5, 0.5], ["Se", "2g", 0, 0.5, 0.2388]], "relaxed_in": "r²SCAN+rVV10", "starting_structure": "a calculated one, made by putting other elements into a structure from the Materials Project or the Crystallography Open Database and relaxing it with the learned potential PET-OMat"}, "ground_state": {"method": "r²SCAN+rVV10", "program": "our DFT code", "energy_above_hull_meV_per_atom": 14, "magnetic_order": "none"}, "notes_on_the_results": {"notes": ["VASP then ran HSE06 on four of the defect's structures and on the perfect cell, with the atoms held. Those are the states that were stable in r²SCAN or might become so, and the hybrid hasn't tested any other charge. The valence-band top is the perfect cell's highest level, moved by r²SCAN's step from its k-point to the true top, and the gap of 2.5 eV is HSE06's by our DFT code.", "As the Fermi level rises through the gap, the defect's charge goes from +2 to +1, then 0. (+2/+1) lies 1.76 eV above the valence-band top and 0.73 eV below the conduction-band bottom. (+1/0) lies 2.04 eV above the valence-band top and 0.46 eV below the conduction-band bottom. No negative state was found to be stable in the gap (though the crossing (0/−1) lies only 0.33 eV inside the conduction band).", "Counting from the valence-band top, the study from r²SCAN+rVV10's energies, in the same gap, has (+2/+1) at 1.63 eV; (+1/0) at 1.88 eV.", "At a charge of 0, it has 2 Cd at 2.67 Å and 2 Mg at 2.93 Å, where Se had 2 Mg at 2.57 Å and 2 Cd at 2.64 Å, and lies 0.5 Å off the site, and 2 Cd atoms have moved 0.6 to 0.8 Å off their sites. At a charge of +1, with one unpaired electron and 58% of the atoms' spin on three Cd, it has 2 Cd at 2.78 Å and 2 Mg at 3.16 Å, where Se had 2 Mg at 2.57 Å and 2 Cd at 2.64 Å, and lies 0.3 Å off the site. At a charge of +2, it has 2 Cd at 2.95 Å, 1 Mg at 3.01 Å and 3 Se at 3.25 to 3.32 Å, where Se had 2 Mg at 2.57 Å and 2 Cd at 2.64 Å, and lies 1.3 Å off the site.", "No charge more positive than +2 was calculated, though it may reach one, so a level may be missing. Only the nearest neighbours are listed, so longer bonds may be left out.", "HSE06 often makes so wide a gap too narrow, by a few tenths of an eV or, in the widest, by over 2 eV, so levels may lie further from one edge or both than is given, and one just inside the true gap may be missed."]}, "run_times": {"this_property": ["Our DFT code, r²SCAN single point, 2 runs (4 atoms): 3 s (96 k-points) and 7 s (360 k-points) on 4 vCPUs (Intel Xeon).", "Our DFT code, r²SCAN single point with band energies, 3 runs (4 atoms): from 4 s (96 k-points, bands at 3 k-points) to 7 s (96 k-points, bands at 78 k-points) on 4 vCPUs (Intel Xeon), summing to 16 s.", "Our DFT code, HSE06 single point (4 atoms, 108 k-points): 14 s on 16 vCPUs (Intel Xeon).", "Our DFT code, r²SCAN DFPT Γ-point phonons, permittivity and Born charges with their ground state (4 atoms, 150 k-points, 600-point k-mesh for the field's response in a reduced basis): 3.1 min on 4 vCPUs (Intel Xeon).", "pydefect, finite-size charge corrections, 22 runs: 2 to 3 s each on 4 vCPUs, summing to 47 s.", "Its runs, timed or not, include those on the perfect crystal, and the semilocal search for the defect's structures."]}}